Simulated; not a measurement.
{"formula": "GdMgCuAs2", "space_group": "P3m1", "property": "altermagnetism and spin splitting", "method": {"name": "r²SCAN", "program": "dft", "known_error": "Its classing of a given order agreed with a second analysis for all 137 antiferromagnets in our tests, so it is as sure as the calculated order and structure."}, "notes": ["These values belong to the calculated collinear order, which may well not be the real one, and another order would have others.", "The remaining notes are on the crystal's structure and ground state.", "r²SCAN can choose the wrong magnetic order, or give one to a crystal that really has none."], "caution": "The crystal's structure or ground state is in some doubt; see the notes after the results.", "structure": {"cell": {"a": 4.174, "c": 6.907}, "sites": [["Gd", "1a", 0, 0, 0], ["Mg", "1b", "1/3", "2/3", 0.4006], ["Cu", "1c", "2/3", "1/3", 0.6673], ["As", "1b", "1/3", "2/3", 0.7696], ["As", "1c", "2/3", "1/3", 0.2617]], "relaxed_in": "r²SCAN", "starting_structure": "a calculated one, made by putting other elements into a structure from the Materials Project or the Crystallography Open Database and relaxing it with the learned potential PET-OMat"}, "values": {"is_altermagnet": false, "largest_spin_moment_within_a_sphere_μB": 7.0}, "ground_state": {"method": "r²SCAN", "program": "dft", "energy_above_hull_meV_per_atom": 10, "magnetic_order": "antiferromagnetic", "kind_of_order_is_decided_in_this_method": false}, "notes_on_the_results": {"notes": ["In the calculated order, spins are opposed in 2/3 of the Gd–Gd pairs at 4.17 Å. The real crystal's pattern can be another.", "It isn't an altermagnet, since a translation takes one spin's atoms to the other's, which makes the two spins' bands the same at every k-point. None of the orders that were searched is one.", "The remaining notes are on the crystal's structure and ground state.", "The magnetic order is undecided, since the lowest states are too close to rank with confidence.", "The gap depends on the order: in r²SCAN and on the same k-points, another state, with a net moment of 7.0 μB per formula unit, has a gap that is 0.29 eV narrower.", "At its size, the gap in r²SCAN is typically 20 to 40% too narrow, by our tests, and can be under half the real one."]}}